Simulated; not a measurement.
{"formula": "Sc5Co4Rh", "space_group": "P4/mmm", "property": "optical response and colour of a metal", "method": {"name": "r²SCAN", "program": "dft", "known_error": "In our tests on 21 metals, its reflectance near 633 nm missed the measured one by 4 percentage points in the median, but by 19 to 28 in copper, TiN and AuAl₂, and in an earlier test by 38 in VN."}, "notes": ["The spectrum is that of independent particles, without local fields or spin–orbit coupling. The free electrons' damping isn't calculated, but taken as 0.1 eV. The transitions between bands are smeared by 0.1 eV, and their lifetimes, which would smooth peaks and dips, are left out.", "A reflectance is a flat surface's at normal incidence, and the colour is that of its mirror reflection in daylight. They and ε are means over polarisations. The film is free-standing and has that mean ε, and the sunlight is AM1.5G. The sphere is far smaller than the wavelength, and a value for a range is a mean over photon energy. The dip is the lowest clear local minimum from 390 to 750 nm, and its place is only rough.", "These are the figures of the magnetic order that is given, and can change much with that order. The plasma energy and colour can be far off if the moments are false.", "The lowest plasmon is taken as the first energy at which ε₁ rises through zero with an ε₂ under 2, or under 5 if that zero is sharp. The strongest peak of energy loss can lie far higher. Over 8 eV ε₁ often grazes zero, so the plasmon can be many eV wide, and another zero could have counted. Its energy hasn't been tested against measurement.", "The remaining notes are on the crystal's structure and ground state.", "r²SCAN puts the magnetic metals Cr, Fe and Co too low in energy beside many of their compounds, so one that has been made can seem unstable, most of all where that element is among its competing phases.", "r²SCAN can give a metal moments that are too large, or that the real one lacks, and can choose the wrong order."], "caution": "The crystal's structure or ground state is in some doubt; see the notes after the results.", "values": {"unscreened_plasma_energy_of_free_electrons_eV": 2.94, "least_unscreened_plasma_energy_over_polarisations_eV": 2.38, "polarisation_of_plasmon_and_onset": "across c", "lowest_plasmon_eV": 13.27, "interband_onset_eV": null, "reflectance_percent": {"450 nm": 46, "550 nm": 46, "633 nm": 46, "650 nm": 47}, "permittivity_at_633_nm": {"ε1": 3.2, "ε2": 16}, "dip_in_reflectance": {"wavelength_nm": 390, "reflectance_percent": 44}, "interband_ε2": {"0.5 eV": 46, "0.75 eV": 36, "1 eV": 38, "1.25 eV": 28, "1.5 eV": 21, "2 eV": 15, "3 eV": 14, "5 eV": 12}, "colour_CIELAB": {"L*": 74, "a*": -1, "b*": -1, "C*": 1}, "sunlight_absorbed_by_an_opaque_piece_percent": 47, "daylight_through_a_10_nm_film_percent": 28, "width_of_hyperbolic_range_eV": 0.0, "absorption_of_a_small_sphere_in_water_um2_per_um3": {"400 to 700 nm": 14, "700 to 1350 nm": 5.9}, "mean_interband_ε2_from_800_to_2500_nm": 33}, "structure": {"cell": {"a": 3.173, "c": 15.578}, "sites": [["Sc", "1a", 0, 0, 0], ["Sc", "2g", 0, 0, 0.1981], ["Sc", "2g", 0, 0, 0.3958], ["Co", "2h", 0.5, 0.5, 0.099], ["Co", "2h", 0.5, 0.5, 0.2972], ["Rh", "1d", 0.5, 0.5, 0.5]], "relaxed_in": "r²SCAN", "starting_structure": "a calculated one from the Alexandria database"}, "ground_state": {"method": "r²SCAN", "program": "dft", "energy_above_hull_meV_per_atom": 1, "magnetic_order": "antiferromagnetic"}, "notes_on_the_results": {"notes": ["The free electrons' plasma energy is 2.94 eV (3.2 across c and 2.4 along c). The plasmon is given for light polarised across c, where the crystal conducts best. That polarisation's ε₁ first rises through zero at 0.76 eV, but with an ε₂ of 29 that is too damped to count as a plasmon. The lowest zero that is sharp, or has little loss, is the plasmon at 13.27 eV.", "For light polarised across c, the ε₂ of the transitions between bands is already over 1 at 0.3 eV, the lowest energy that is looked at, so no onset is given. A clear window, in which it stays under 1 just above the plasmon, is looked for only where the plasmon lies under 5 eV.", "At 633 nm, depending on the polarisation, it reflects 44% across c and 51% along c, a contrast of 7 points.", "The absorption of a small sphere of it in water has no strong, clear peak between 0.5 and 5 eV, but rises to 44 μm² per μm³ by 5 eV. The sphere's plasmon needs ε₁ near −3.5 and a small ε₂.", "From 3.52 eV to 4.33 eV, ε₁ is negative for one polarisation and positive for another, and that is the widest of several such stretches. But to count as hyperbolic it has to be larger in size than ε₂ in both, and no such range is 0.05 eV wide. Within that stretch it comes nearest at 3.72 eV, where ε is 1.9 + 13i across c and −4.4 + 14i along c.", "The remaining notes are on the crystal's structure and ground state.", "Against the structure on which the magnetic orders were first compared, the lowest one's relaxation strains the crystal by up to 1.6%."]}, "run_times": {"this_property": ["r²SCAN single point with independent-particle optics (10 atoms, 576 k-points, 288-point k-mesh for the optics, 170 bands, k·p interpolation between the k-points, spin-polarised): 94 s on 16 vCPUs (AMD EPYC)."]}}